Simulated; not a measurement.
{"title": "Dissociative adsorption, on bare wurtzite ZnO(10-10): SiMe₃(NMe₂) dissociates at its bond to NMe₂", "sort": "dissociative adsorption", "process": "Steps of this sort occur in an inhibitor's adsorption for area-selective deposition. These molecules and this surface are one of many combinations that were calculated for comparison, and need not be a working process.", "equation": "SiMe₃(NMe₂) → SiMe₃* + NMe₂*", "notation": "A star marks what is bound to the surface. Me is methyl and NMe₂ is dimethylamido.", "surface": "bare wurtzite ZnO(10-10)", "molecules": ["SiMe₃(NMe₂), (dimethylamino)trimethylsilane (DMATMS)"], "series": [{"series": "on several surfaces: SiMe₃(NMe₂) dissociates at its bond to NMe₂", "what_changes": "the surface", "here": "bare wurtzite ZnO(10-10)"}, {"series": "on bare wurtzite ZnO(10-10): a precursor of Si dissociates at its bond to NMe₂", "what_changes": "the rest of the precursor", "here": "SiMe₃(NMe₂)"}], "method": {"slab": "The slab was cut from the bulk crystal, with 4 bilayers, of which the lowest 2 are held. Its back is bare and relaxed. The cell has r²SCAN+rVV10's own lattice constants. For this record DFT relaxed all but the 64 held atoms of the slab's 128 (Zn₆₄O₆₄), in a periodic cell of 12.90 by 10.39 Å at 90° (1.34 nm²) that is 27.5 Å high.", "dft": "Plane-wave PAW DFT in our DFT code, with a cutoff of 540 eV (around which the plane waves fade out), the Γ point alone, Gaussian smearing of 0.01 eV and a dipole correction. Each gas is one molecule in a box, at the same cutoff. Structures were converged on r²SCAN+rVV10's own forces, to 0.03 eV/Å unless a doubt says otherwise, by our optimiser, in which a learned potential only chooses the next point. Each energy is then a single point with a search for lower electronic states, magnetic ones included. The values in HSE06-D3(BJ), rev-vdW-DF2 and RPBE are such single points on r²SCAN+rVV10's structures, and not those methods' own minima or saddles. RPBE has no dispersion term, so can put a state that dispersion binds, as it does a large adsorbed molecule, far too high.", "search": "Paths were searched with the potential PET-MAD (PET-MAD-S 1.6, learned from r²SCAN without spin), with D3(BJ) added. From 4 choices of reacting atoms it relaxed 219 poses with the bonds half made, tried to climb from 35 of them to saddles, and drove the bonds from 20 other starts, and found 34 paths, repeats included. The choices were of these sorts: with the molecule's Si brought to an O atom bonded to three Zn, and its N to a Zn atom bonded to three O, across the bond between those; with the molecule's Si brought to an O atom bonded to three Zn, and its N to a Zn atom bonded to three O; with the molecule's Si brought to an O atom bonded to four Zn, and its N to a Zn atom bonded to three O, across the bond between those. A second learned potential made 165 further searches for saddles and relaxed 200 poses of the adsorbed gas. 4 of the lowest paths were then tried in DFT. The record gives one that runs downhill from the gas if there is one, and otherwise the lowest, preferring those without side reactions. Each saddle has a negative curvature in DFT, and was followed down on both sides. A lower path, or another reaction altogether, may exist. Any barrier between the gas and the path's start wasn't searched for in DFT.", "zero_point_terms": "They are harmonic, from the vibrations of 13 atoms at and around the reacting bonds, with all the others held. Each is for r²SCAN+rVV10's own states, and needn't suit a method whose value is between others. None is given for a value whose free molecule isn't wholly among those atoms.", "warnings": "The optimiser's points go through the program's interface for dynamics, which can warn of a trajectory's energy whenever the search jumps to an unrelated structure. A real change of electronic state at a given structure shows against its single point, and is then listed as a doubt."}, "known_errors": ["This sort of step missed our check against measurements. Against 2 measured activation energies of water's and methanol's sticking on Si(001), with zero-point terms added, r²SCAN+rVV10 was off by 0.45 eV on average (123% of their mean size), and too low in each. On the same structures the error was 0.27 eV (74%) in HSE06-D3(BJ), 0.33 eV (92%) in rev-vdW-DF2, 0.15 eV (40%) in RPBE. An apparent activation energy of sticking is only a rough measure of the saddle's energy from the gas. No precursor was checked.", "In 97 random steps of this kind, searched with one potential, a second search with twice the tries found a path more than 0.1 eV lower, or one with no barrier, in 16, where barriers averaged 0.9 eV. Three slower ones hadn't ended, and neither search can find a mechanism that wasn't among its routes.", "On our structures, mostly of non-metals, VASP's single points repeated 133 of r²SCAN+rVV10's barriers to 0.008 eV on average (1% of their mean size), and 159 reaction energies to 0.012 eV (1%). A finer k-mesh moved such values by under 0.01 eV on average (under 1%), and by 0.17 eV at most.", "Energies are electronic ones, extrapolated to no smearing, with no zero-point, thermal or entropy terms and no spin–orbit coupling. They hold for this slab and coverage, and the slab's size wasn't varied for this case."], "doubts": ["Some of these results are doubtful; see the notes after them."], "reacting_bonds": {"site_and_mechanism": "with the molecule's Si brought to an O atom bonded to three Zn, and its N to a Zn atom bonded to three O, across the bond between those", "bonds_to_form": ["Si129–O128", "N143–Zn120"], "bonds_to_break": ["Si129–N143"], "bonds_free_to_break_or_stay": ["O128–Zn120"]}, "outcome": "One saddle was found on the path.", "values": [{"quantity": "barrier", "definition": "The energy of the saddle less that of the path's start.", "eV": {"r²SCAN+rVV10": 0.68, "HSE06-D3(BJ)": 0.67, "rev-vdW-DF2": 0.73, "RPBE": 1.0}, "agreement": "The slab's 3 methods with dispersion span 0.06 eV, or 9% of r²SCAN+rVV10's value.", "zero_point_term_to_add_eV": {"r²SCAN+rVV10": -0.03}}, {"quantity": "saddle's energy from the gas", "definition": "The energy of the saddle less that of the reactants apart. It's negative where the saddle lies below the gas's level.", "eV": {"r²SCAN+rVV10": -1.0, "HSE06-D3(BJ)": -0.98, "rev-vdW-DF2": -0.71, "RPBE": 0.88}, "agreement": "The slab's 3 methods with dispersion agree on the sign, and span 0.29 eV, or 29% of r²SCAN+rVV10's value. RPBE, without dispersion, has the opposite sign to r²SCAN+rVV10."}, {"quantity": "reverse barrier", "definition": "The energy of the saddle less that of the path's end.", "eV": {"rev-vdW-DF2": 0.49, "RPBE": 0.53}, "zero_point_term_to_add_eV": {"r²SCAN+rVV10": 0.0}}, {"quantity": "adsorption energy", "definition": "The energy of the path's start less that of the reactants apart. It's negative where the gas binds, before it reacts. Only places near the reacting sites were searched.", "eV": {"r²SCAN+rVV10": -1.67, "HSE06-D3(BJ)": -1.65, "rev-vdW-DF2": -1.44, "RPBE": -0.13}, "agreement": "The slab's 3 methods with dispersion agree on the sign, and span 0.23 eV, or 14% of r²SCAN+rVV10's value. RPBE, without dispersion, has the same sign as r²SCAN+rVV10."}, {"quantity": "reaction energy", "definition": "The energy of the path's end less that of the reactants apart. It's negative where the step releases energy. The product is the minimum in which this path ends, and may not be the lowest.", "eV": {"HSE06-D3(BJ)": -1.43, "rev-vdW-DF2": -1.19, "RPBE": 0.35}}, {"quantity": "reaction energy to the lowest product found", "definition": "The same equation's energy, to the lowest product of a separate search over sites and conformers, which a learned potential proposed and DFT relaxed. No path to that product was calculated. This case's series take this value. Its route or site, before it relaxed: with the molecule's Si brought to an O atom bonded to three Zn, and its N to a Zn atom bonded to three O. In it Zn114 is bonded to O122, O108, O106 and N143; O128 is bonded to Si129, Zn104, Zn98 and Zn120; Si129 is bonded to O128, C130, C134 and C138; N143 is bonded to C142, C144, Zn114 and Zn120.", "eV": {"r²SCAN+rVV10": -1.72, "HSE06-D3(BJ)": -1.69, "rev-vdW-DF2": -1.41, "RPBE": 0.19}, "agreement": "The slab's 3 methods with dispersion agree on the sign, and span 0.31 eV, or 18% of r²SCAN+rVV10's value. RPBE, without dispersion, has the opposite sign to r²SCAN+rVV10."}], "notes": ["No rate is given, since the barrier or the vibrations that were calculated don't support one."], "states": {"about": "All of these are r²SCAN+rVV10's, unless a key names another method. An atom's number is its place in the cell, and a bonded neighbour is any atom within about 1.3 times the sum of the covalent radii, which at a saddle can be a mere contact. Energies count from the surface before the step, with any arriving gas far away. An imaginary wavenumber is from DFT's curvature along a direction that the optimiser's model gave, so its size is a lower limit. A slab's gap and edges are those of the whole thin slab at its k-points, surface states and underside included, so they aren't the material's own. Where a molecule has no bound empty level, its LUMO is a state of its box. The dipole is the whole cell's, and is positive where its positive end is on top.", "in_order": [{"state": "the surface before the step", "is": "a minimum", "lengths_Å": {"O128–Zn120": 1.84}, "bonded_neighbours_Å": {"Zn120": "O128 1.84, O106 1.91, O112 1.91", "O128": "Zn120 1.84, Zn98 1.91, Zn104 1.91"}, "bader_charges_e": {"Zn120": 1.25, "O128": -1.24}, "gap_eV": {"r²SCAN+rVV10": 1.26, "HSE06-D3(BJ)": 2.55}, "band_edges_from_the_vacuum_eV": {"r²SCAN+rVV10": {"highest_filled": -5.89, "lowest_empty": -4.63}, "HSE06-D3(BJ)": {"highest_filled": -6.7, "lowest_empty": -4.15}}, "dipole_e_Å": -0.01}, {"state": "the arriving gas", "is": "a molecule of SiC₅H₁₅N", "lengths_Å": {"Si129–N143": 1.73}, "bonded_neighbours_Å": {"Si129": "N143 1.73, C134 1.87, C130 1.87, C138 1.88"}, "bader_charges_e": {"Si129": 3.02, "N143": -1.51}, "homo_lumo_gap_eV": {"r²SCAN+rVV10": 4.76, "HSE06-D3(BJ)": 5.13}}, {"state": "the path's start", "is": "a minimum", "energy_eV": -1.67, "lengths_Å": {"Si129–O128": 3.33, "N143–Zn120": 2.08, "Si129–N143": 1.82, "O128–Zn120": 1.9}, "bonded_neighbours_Å": {"Zn120": "O128 1.90, O106 2.00, O112 2.00, N143 2.08", "O128": "Zn104 1.88, Zn98 1.89, Zn120 1.90", "Si129": "N143 1.82, C138 1.86, C134 1.86, C130 1.87", "N143": "C142 1.48, C144 1.49, Si129 1.82, Zn120 2.08"}, "bader_charges_e": {"Zn120": 1.27, "O128": -1.27, "Si129": 2.98, "N143": -1.43, "sum over the atoms from the gas": 0.12}, "gap_eV": {"r²SCAN+rVV10": 1.29, "HSE06-D3(BJ)": 2.57}, "dipole_e_Å": 0.58}, {"state": "the saddle", "is": "a saddle", "energy_eV": -1.0, "lengths_Å": {"Si129–O128": 2.1, "N143–Zn120": 1.99, "Si129–N143": 1.94, "O128–Zn120": 1.98}, "angles_deg": {"N143–Si129–O128": 80, "Zn120–O128–Si129": 96, "Si129–N143–Zn120": 101, "O128–Zn120–N143": 82}, "imaginary_wavenumber_per_cm": 82, "bonded_neighbours_Å": {"Zn120": "O112 1.94, O106 1.96, O128 1.98, N143 1.99", "O128": "Zn104 1.95, Zn98 1.97, Zn120 1.98, Si129 2.10", "Si129": "C138 1.87, C130 1.92, C134 1.93, N143 1.94, O128 2.10", "N143": "C142 1.48, C144 1.48, Si129 1.94, Zn120 1.99"}, "bader_charges_e": {"Zn120": 1.26, "O128": -1.35, "Si129": 2.97, "N143": -1.36, "sum over the atoms from the gas": 0.16}, "gap_eV": {"r²SCAN+rVV10": 1.3, "HSE06-D3(BJ)": 2.46}, "dipole_e_Å": 0.21}, {"state": "the path's end", "is": "a minimum", "lengths_Å": {"Si129–O128": 1.7, "N143–Zn120": 1.89, "Si129–N143": 3.39, "O128–Zn120": 2.2}, "bonded_neighbours_Å": {"Zn120": "N143 1.89, O112 1.98, O106 1.98, O128 2.20", "O128": "Si129 1.70, Zn104 2.05, Zn98 2.05, Zn120 2.20", "Si129": "O128 1.70, C130 1.85, C138 1.85, C134 1.89", "N143": "C142 1.44, C144 1.44, Zn120 1.89"}, "bader_charges_e": {"Zn120": 1.25, "O128": -1.5, "Si129": 3.03, "N143": -1.12, "sum over the atoms from the gas": 0.4}, "gap_eV": {"r²SCAN+rVV10": 0.06, "HSE06-D3(BJ)": 0.43}, "dipole_e_Å": 0.35}]}, "structures": {"about": "Positions in Å of the reacting groups and the atoms that hold them, with the vacuum along +z. The slab is periodic in its plane, so two bonded atoms may be printed a cell apart. The minima and saddles are r²SCAN+rVV10's.", "the path's start": "Zn98 12.89 10.33 14.47; Zn104 9.68 10.34 14.45; O106 12.85 7.16 14.39; O112 9.73 7.16 14.40; Zn120 11.30 7.88 15.41; O128 11.28 9.78 15.28; Si129 11.27 8.84 18.47; C130 11.54 8.27 20.24; H131 12.58 7.96 20.42; H132 11.34 9.11 20.91; H133 10.89 7.45 20.54; C134 12.59 10.07 18.04; H135 12.98 10.53 18.95; H136 12.17 10.84 17.40; H137 13.44 9.65 17.49; C138 9.56 9.55 18.33; H139 9.22 9.67 17.29; H140 9.56 10.55 18.78; H141 8.81 8.96 18.86; C142 12.62 6.60 17.67; N143 11.36 7.36 17.42; C144 10.21 6.45 17.68; H145 13.48 7.25 17.50; H146 12.68 5.74 17.00; H147 12.66 6.24 18.70; H148 9.28 6.94 17.41; H149 10.16 6.17 18.74; H150 10.33 5.54 17.08", "the saddle": "Zn98 12.85 10.34 14.49; Zn104 9.71 10.35 14.51; O106 12.89 7.15 14.30; O112 9.72 7.14 14.37; Zn120 11.31 7.77 15.28; O128 11.28 9.74 15.51; Si129 11.35 9.72 17.61; C130 12.23 9.64 19.31; H131 13.32 9.79 19.24; H132 11.85 10.46 19.92; H133 12.07 8.72 19.87; C134 11.88 11.56 17.31; H135 11.97 12.11 18.25; H136 11.05 12.01 16.75; H137 12.82 11.66 16.77; C138 9.54 9.82 18.04; H139 8.85 9.67 17.21; H140 9.35 10.82 18.43; H141 9.28 9.12 18.85; C142 13.05 7.41 17.53; N143 11.67 7.84 17.24; C144 10.75 6.94 17.95; H145 13.76 8.16 17.17; H146 13.26 6.44 17.07; H147 13.22 7.31 18.61; H148 9.71 7.15 17.67; H149 10.84 7.04 19.04; H150 10.97 5.91 17.67", "the path's end": "Zn98 12.91 10.33 14.46; Zn104 9.67 10.33 14.46; O106 12.86 7.22 14.38; O112 9.72 7.22 14.39; Zn120 11.29 7.60 15.53; O128 11.29 9.80 15.60; Si129 11.28 10.31 17.22; C130 12.83 9.81 18.10; H131 13.72 10.02 17.50; H132 12.91 10.37 19.03; H133 12.82 8.75 18.34; C134 11.26 12.20 17.33; H135 11.25 12.45 18.40; H136 10.36 12.68 16.94; H137 12.17 12.70 16.96; C138 9.73 9.78 18.09; H139 8.84 10.07 17.53; H140 9.70 10.25 19.07; H141 9.71 8.70 18.24; C142 12.55 6.28 17.75; N143 11.34 6.92 17.30; C144 10.19 6.22 17.80; H145 13.44 6.80 17.38; H146 12.64 5.23 17.43; H147 12.61 6.29 18.85; H148 9.25 6.68 17.45; H149 10.17 6.24 18.91; H150 10.16 5.16 17.49"}, "notes_on_the_results": {"doubts": ["The single point of the path's end has a force of 0.14 eV/Å, where the run that made its structure had 0.01."]}, "run_times": ["search for the step's paths with the learned potential PET-MAD and D3(BJ) (150 atoms): 3,628 s on 16 vCPUs (Intel Xeon).", "first guesses at the step's saddles with the learned potential PET-MAD and D3(BJ) (150 atoms): 829 s on 16 vCPUs (AMD EPYC).", "searches for saddles and their ends with a learned potential, and not DFT, 3 runs (150 atoms): 27 to 337 s each on one shared H100.", "turning groups about their bonds, with no energies: 3 s on 4 vCPUs (AMD EPYC).", "relaxations with a learned potential, and not DFT, 2 runs (150 atoms): 25 to 51 s each on one shared H100.", "checks of the proposed structures with the learned potential PET-MAD and D3(BJ), 2 runs (150 atoms): 17 to 162 s each on 8 vCPUs (AMD EPYC).", "r²SCAN+rVV10 relaxation in our DFT code, with the learned potential PET-MAD choosing the steps, 11 runs (128 to 150 atoms): 35 to 488 s each on 16 vCPUs (AMD EPYC, Intel Xeon).", "r²SCAN+rVV10 single point in our DFT code, with a search for lower electronic states, 14 runs (128 to 150 atoms): 58 to 375 s each on 16 vCPUs (AMD EPYC, Intel Xeon).", "r²SCAN+rVV10 relaxation of a molecule in our DFT code, with the learned potential PET-MAD choosing the steps (22 atoms): 37 s on 8 vCPUs (AMD EPYC).", "r²SCAN+rVV10 single point of a molecule in our DFT code, with a search for lower electronic states (22 atoms): 52 s on 8 vCPUs (AMD EPYC).", "r²SCAN+rVV10 search for saddles and their ends in our DFT code, with the learned potential PET-MAD choosing the steps (150 atoms): 1,261 s on 16 vCPUs (AMD EPYC).", "search for the lowest product with the learned potential PET-MAD and D3(BJ) (150 atoms): 826 s on 16 vCPUs (AMD EPYC).", "rev-vdW-DF2 single point in our DFT code, with a search for lower electronic states, 2 runs (128 to 150 atoms): 68 to 89 s each on 16 vCPUs (AMD EPYC).", "RPBE single point in our DFT code, with a search for lower electronic states, 2 runs (128 to 150 atoms): 74 to 93 s each on 16 vCPUs (AMD EPYC, Intel Xeon).", "HSE06-D3(BJ) single point in our DFT code, with a search for lower electronic states, 2 runs (128 to 150 atoms): 14 to 19 s each on one H200.", "ωB97M-V single point in our DFT code, with a search for lower electronic states (150 atoms): 31 s on one H200.", "rev-vdW-DF2 single point of a molecule in our DFT code, with a search for lower electronic states (22 atoms): 30 s on 8 vCPUs (AMD EPYC).", "RPBE single point of a molecule in our DFT code, with a search for lower electronic states (22 atoms): 18 s on 8 vCPUs (AMD EPYC).", "HSE06-D3(BJ) single point of a molecule in our DFT code, with a search for lower electronic states (22 atoms): 15 s on one H200.", "rev-vdW-DF2 single points on 3 structures in our DFT code, with a search for lower electronic states (150 atoms): 387 s on 16 vCPUs (AMD EPYC).", "RPBE single points on 3 structures in our DFT code, with a search for lower electronic states (150 atoms): 736 s on 16 vCPUs (AMD EPYC).", "HSE06-D3(BJ) single points on 3 structures in our DFT code, with a search for lower electronic states (150 atoms): 45 s on one H200.", "r²SCAN+rVV10 force constants by finite differences in our DFT code, 4 runs (128 to 150 atoms): 434 to 1,818 s each on 16 vCPUs (AMD EPYC).", "r²SCAN+rVV10 force constants by finite differences in our DFT code (22 atoms): 278 s on 8 vCPUs (AMD EPYC)."]}